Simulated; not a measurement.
{"material": "amorphous Si₇₈Al₁₄B₈ oxynitride with 14% N", "nominal_atomic_percent": {"Al": 5.06, "B": 2.89, "N": 8.94, "O": 54.91, "Si": 28.2}, "how_its_cells_were_made": "The learned potential PET-MAD-S 1.6 cooled 6 melts of about 101 atoms (starting temperature 4100 to 4500 K) at 110 to 120 K/ps, with its pressure corrected to DFT's, to 45% of their starting temperature, and then to 300 K in a few ps. VASP, in r²SCAN+rVV10 without spin, then relaxed each glass's atoms and volume at 0 K. Springs kept the hot anions from pairing. So fast a quench leaves more disorder than a real glass has, and the composition may really crystallise or unmix.", "cell": "Number 2 of 6. One cell's values scatter about the glass's.", "atoms_in_the_cell": {"Al": 4, "B": 3, "N": 9, "O": 55, "Si": 29}, "structure": {"method": "A learned potential's quench, last relaxed in r²SCAN+rVV10 by our DFT code.", "cubic_cell_side_angstrom": 10.971, "positions_angstrom": {"Al": [[1.05, 10.2, 0.63], [7.12, 10.73, 4.55], [3.02, 1.46, 3.58], [10.0, 7.89, 0.11]], "B": [[1.19, 1.12, 6.03], [3.72, 10.53, 1.52], [6.01, 2.39, 3.43]], "N": [[3.03, 6.78, 0.99], [10.24, 6.99, 3.39], [2.76, 9.61, 0.89], [5.03, 10.84, 0.89], [8.99, 0.15, 8.11], [2.11, 0.57, 5.12], [4.7, 2.42, 2.86], [5.93, 0.46, 9.06], [9.41, 4.74, 2.8]], "O": [[0.45, 6.98, 10.9], [5.78, 6.88, 0.62], [8.5, 7.07, 0.18], [9.49, 9.04, 9.67], [1.64, 2.42, 3.12], [4.03, 5.69, 9.89], [7.56, 7.05, 2.53], [7.28, 9.13, 8.12], [9.52, 0.76, 10.69], [4.36, 8.43, 2.72], [2.33, 6.46, 5.73], [3.59, 7.46, 7.82], [1.06, 5.36, 2.04], [1.72, 4.79, 10.61], [0.64, 4.82, 4.6], [7.56, 4.66, 8.13], [5.73, 4.4, 5.31], [6.23, 1.54, 4.64], [1.13, 4.67, 7.24], [4.41, 5.0, 7.48], [1.0, 2.24, 6.7], [3.04, 3.95, 5.51], [3.43, 0.02, 2.75], [7.18, 0.78, 0.39], [7.96, 5.74, 4.66], [8.52, 3.02, 0.91], [1.21, 2.75, 9.25], [5.3, 2.43, 0.0], [1.75, 8.93, 6.33], [0.23, 9.53, 4.15], [5.45, 6.69, 4.21], [4.64, 4.61, 1.24], [7.16, 9.12, 0.98], [7.62, 2.51, 6.8], [0.34, 2.82, 0.8], [9.91, 2.14, 2.93], [9.92, 3.36, 7.92], [4.89, 2.47, 6.72], [9.7, 8.91, 6.94], [7.26, 0.06, 2.84], [6.28, 9.23, 4.46], [0.19, 0.0, 6.32], [7.2, 3.02, 3.08], [6.01, 6.7, 8.87], [7.96, 2.5, 9.45], [0.54, 10.46, 9.91], [8.72, 10.81, 5.27], [8.65, 6.93, 8.29], [6.63, 6.6, 6.54], [6.53, 0.19, 6.57], [2.9, 2.63, 0.58], [4.0, 8.48, 5.37], [1.73, 7.98, 2.89], [10.69, 8.96, 1.45], [0.62, 0.42, 1.76]], "Si": [[1.76, 4.96, 5.76], [8.35, 1.84, 10.85], [7.06, 10.75, 8.12], [1.26, 10.05, 5.28], [4.48, 3.98, 6.26], [0.56, 3.28, 7.86], [5.06, 8.26, 4.18], [0.17, 8.39, 2.98], [9.56, 10.52, 6.58], [7.2, 7.5, 1.02], [8.74, 3.2, 2.52], [0.41, 1.93, 2.2], [2.94, 7.81, 6.36], [1.53, 6.03, 0.63], [5.59, 0.88, 10.59], [4.38, 3.02, 1.24], [4.43, 6.0, 0.46], [9.97, 10.71, 9.53], [8.69, 6.22, 3.3], [1.57, 3.21, 10.8], [8.31, 3.24, 8.07], [4.48, 6.27, 8.49], [6.44, 5.85, 5.13], [6.61, 10.55, 1.49], [10.97, 5.38, 3.22], [6.28, 1.79, 6.27], [2.99, 8.23, 1.86], [8.78, 8.52, 8.21], [7.24, 6.21, 7.97]]}}, "density": {"method": "The volume that VASP's r²SCAN+rVV10 gave after the learned potential's quench.", "known_error": "It was 4% from the measured density (root mean square) in 45 oxide glasses and dense films.", "g_per_cm3": 2.47}, "thermal_conductivity": {"method": "Calculated by the harmonic theory of Allen and Feldman, in r²SCAN+rVV10 without spin, by our plane-wave PAW DFT code. That relaxed the cell's atoms again at its volume, to 0.003 eV/Å, and found its force constants by perturbation theory, at 500 eV and Γ. They were interpolated to 4×4×4 wavevectors, with the long-ranged forces of the Born charges. A mode's diffusivity sums its couplings to the others by the heat flux, and we gave that sum's delta function a Gaussian's standard deviation of 1.6 meV, which is four spacings of the lower half of the modes. The modes have Bose–Einstein statistics, and the structure is frozen at every temperature. Anharmonicity, the long free paths of sound waves, any electrons' heat and a film's interfaces are left out.", "known_error": "It usually reads low, and it failed its check on films. For about 55 bulk oxide glasses at room temperature, it gave a median 0.8 of the measured value, and 0.65 to 1.1 for eight in ten. About a quarter of those were measured as diffusivities, which we multiplied by our own heat capacities. For 19 oxide and nitride films the median was 0.8 too, but that range was 0.5 to 1.6, and it predicted the changes between one laboratory's films no better than assuming none. In–Zn and In–Ga–Zn oxides read 0.45 to 0.75, and no oxide of Hf or Zr could be checked. Other temperatures are nearly unchecked, and the cold values can be much lower still, as Si₃N₄'s was at 100 K.", "at_300_k_w_per_m_k": 1.02, "along_x_y_and_z_at_300_k_w_per_m_k": [1.16, 0.958, 0.95], "by_temperature_w_per_m_k": {"100 K": 0.469, "150 K": 0.679, "200 K": 0.829, "250 K": 0.939, "300 K": 1.02, "400 K": 1.14, "500 K": 1.21, "600 K": 1.25}}, "dielectric_response": {"method": "Perturbation theory in r²SCAN+rVV10 by our DFT code, on a shifted 2×2×2 mesh, with the ions' part from the harmonic modes at Γ. One soft mode can dominate that part in a cell.", "known_error": "These weren't themselves checked against measurements. In 356 oxide cells both constants were a median 2% above those of a method in VASP, whose static constant erred by about 25% against measured oxides. That one was 1.6 to 1.8 times too high for five of nine films with much La or Zr, and only 0.4 to 0.6 of the four highest measured constants, those of Nb₂O₅, SrTa₂O₆, LaLuO₃ and a bismuth borate.", "electronic_dielectric_constant": 2.49, "static_dielectric_constant": 4.89, "mean_born_charges_e": {"Al": 2.8, "B": 2.22, "N": -1.99, "O": -1.7, "Si": 3.23}}, "run_times": ["r²SCAN+rVV10 relaxation, perturbation theory with a field and Allen–Feldman sums in our DFT code (100 atoms): 356 s on 16 vCPUs (AMD EPYC)."]}